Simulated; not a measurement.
{"formula": "HfC", "space_group": "Fm-3m", "property": "relaxed structure and ground state", "method": {"name": "SCAN", "program": "VASP 6.6.1", "in_general": "The crystal is relaxed with density functional theory in VASP, a plane-wave PAW code, using SCAN, a meta-GGA functional, with spin. DFT starts from a learned potential's guess (PET-MAD or PET-OMat) where that lies near the starting structure, and from the starting structure too where the guess goes far. A few collinear magnetic orders are tried wherever a moment survives, and the relaxation keeps the starting symmetry unless such an order lowers it. All this is at 0 K, for perfectly ordered crystals, without zero-point energy, spin–orbit coupling, a Hubbard U or long-range dispersion forces. VASP gives the energies, forces and stresses, and our own optimiser moves the atoms and the cell, with the stress corrected for the finite cutoff."}, "structure": {"cell": {"a": 4.621}, "sites": [["Hf", "4a", 0, 0, 0], ["C", "4b", 0.5, 0.5, 0.5]], "relaxed_in": "SCAN", "starting_structure": "a calculated one from the Materials Project", "before_relaxation": {"space_group": "Fm-3m", "cell": {"a": 4.634}, "sites": [["Hf", "4a", 0, 0, 0], ["C", "4b", 0.5, 0.5, 0.5]]}}, "values": {"volume_Å3_per_atom": 12.34, "density_g_per_cm3": 12.82, "formation_energy_eV_per_atom": -1.001, "band_gap_eV": 0.0, "magnetic_order": "none"}, "notes_on_the_results": {"notes": ["Relaxed HfC: space group Fm-3m, 2 atoms in the primitive cell, 12.34 Å³ per atom, 12.82 g/cm³", "Neighbours: Hf has 6 C at 2.31 Å and 12 Hf at 3.27 Å [HfC₆ octahedron]. C has 6 Hf at 2.31 Å.", "Formation energy: −1.001 eV per atom, from hcp Hf (space group P6_3/mmc) and graphite (space group P6_3/mmc).", "Magnetism: no moments. No lower state came from starting with parallel spins.", "Band gap (SCAN): none, so it is a metal. Its electrons could fill whole bands, but these overlap the next by at least 1.50 eV. The density of states at the Fermi level, averaged over about 0.1 eV, is 0.12 per eV per atom."]}, "run_times": {"this_calculation": ["VASP, SCAN single point, 3 runs (2 atoms, light settings): from 19 s (12×12×12 k-mesh) to 57 s (12×12×12 k-mesh, spin-polarised) on 4 vCPUs (Intel Xeon), summing to 1.7 min.", "The learned potential PET-OMat, finite-difference Hessian to precondition DFT's relaxation, 2 runs (2 atoms): 9 to 11 s each on 4 vCPUs.", "VASP, SCAN relaxation, 2 runs (2 atoms, 3 steps): 52 s (12×12×12 k-mesh) and 84 s (16×16×16 k-mesh) on 4 vCPUs (Intel Xeon).", "VASP, SCAN single point with band energies (2 atoms, 12×12×12 k-mesh, bands at 145 k-points): 40 s on 4 vCPUs (Intel Xeon).", "Together these used 20 vCPU-minutes."]}}